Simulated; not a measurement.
{"property": "adsorption energy", "adsorbate": "BuSH", "adsorbate_name": "butanethiol", "adsorbate_formula": "C4H10S", "surface": "Ru(0001), with a full layer of H in fcc hollows", "series": ["Adsorption of H2S and the thiols, RSH, on Ru(0001), with a full layer of H in fcc hollows, changing the group R", "Adsorption of butyl compounds, BuX, on Ru(0001), with a full layer of H in fcc hollows, changing the head group X", "Adsorption of BuSH on Ru(0001), changing how the surface is ended"], "definition": "The energy of the slab with one adsorbate, less those of the relaxed clean slab and the free adsorbate, so that a negative one means binding. It has no zero-point, thermal or spin–orbit term.", "method": "Plane-wave PAW DFT, with a dipole correction and Gaussian smearing of 0.2 eV, extrapolated to none. r²SCAN+rVV10 relaxed the slabs at a cutoff of 570 eV with a shifted 2×2 mesh, and their energies are single points with a shifted 3×3 mesh. rev-vdW-DF2 and vdW-DF2 each relaxed the lowest structure and its references again, with no search of its own (so a looser form may be lower in it) and with the slab scaled to its own lattice, at 510 eV (570 for vdW-DF2). The free adsorbate is in a box, at Γ with 0.01 eV of smearing, relaxed from a conformer that the learned potential OrbMol chose. The DFT code's cutoffs are the middle of a smooth edge, and its single points have its search for lower electronic states. The slab's runs have no spin.", "slab": "The slab was cut from the bulk crystal, with 4 atomic layers. The lowest 2 are held at the bulk's places. Its cell has 64 Ru and 16 H, and one adsorbate on one side, which is 0.99 per nm².", "search": "The learned potential PET-MAD with D3 and another learned potential proposed poses from 240 starts and 48 further moves. DFT took a few steps in 10 trials, and went on to relax 4. The search was for the whole molecule, and didn't look for its reactions, whose products may lie much lower. Starts were put in contact, so a barrier may lie between the gas and a structure here.", "known_errors": "This sort of face wasn't checked against measurements. On others r²SCAN+rVV10 mostly bound small adsorbates too strongly, with mean errors of 23% for atoms, radicals and CO on bare metals, 31% for other molecules there and 41% on bare conducting compounds. Against the RPA on its own structures, on Cu, Ru, Mo and TiN, r²SCAN+rVV10 bound molecules more strongly by 0.42 eV on average (44%, in 38 cases), and atoms and radicals by 0.45 eV (12%, in 17). rev-vdW-DF2 did so by 21% and 13%. In 70 random cases, two searches that were at least as thorough as this one differed by over 0.05 eV in five (by up to 1.2 eV, or about 50%), and in a sixth only one of them found a minimum with the molecule whole. So a lower structure is missed in a few per cent or more. In 25 cases, 1.3 to 2 times the area moved the energy by 0.02 eV on average (1%), and 0.19 at most. On ten metallic faces two more held layers moved CO's and O's energies by 0.06 eV on average (2%), and by 0.13 at most.", "adsorption_energy_eV": {"r²SCAN+rVV10": -0.65, "rev-vdW-DF2": -0.57, "vdW-DF2": -0.5}, "agreement": "The 3 functionals agree on the sign. They span 0.15 eV, or 23% of r²SCAN+rVV10's value.", "log10_of_the_desorption_rate_per_s": {"about": "Only an estimate, which takes the binding energy for the barrier. Its prefactor of 1e16 per second is assumed, and could be off by two or three powers of ten. Each 0.1 eV of error in the energy is about another, and r²SCAN+rVV10 mostly binds too strongly, so the true rate is probably higher, and may lie outside the range. A reaction may come first.", "150 °C": {"r²SCAN+rVV10": 8, "range_over_the_functionals": [8, 10]}, "300 °C": {"r²SCAN+rVV10": 10, "range_over_the_functionals": [10, 12]}}, "in_r²SCAN+rVV10": {"geometry": {"about": "A bond here is a distance within 0.4 Å of the sum of two covalent radii, or 0.3 Å with H.", "binding": "No atom of it is within bonding distance of the surface, and it has no ordinary hydrogen bond.", "pair_that_comes_nearest_to_a_bond_ang": {"adsorbate S to surface Ru": 3.35}, "height_of_its_lowest_S_over_the_outermost_Ru_ang": 3.39, "largest_move_in_the_slab_but_for_H_ang": {"Ru": 0.04}, "shortest_distance_to_its_periodic_images_ang": 3.96}, "parts_of_the_energy_eV": {"straining_the_slab": 0.03, "straining_the_adsorbate": 0.03, "between_its_periodic_images_without_the_slab": -0.01, "joining_the_two_in_those_shapes": -0.7}, "rVV10's_term_within_the_whole_eV": -0.48, "bader_charges_e": {"net_on_the_adsorbate's_atoms": 0.07}, "dipole_of_the_free_adsorbate_debye": 1.87, "work_function_clean_and_covered_eV": [5.08, 4.54], "d_band_centre_of_the_clean_site_from_the_fermi_level_eV": {"Ru": -1.82}, "other_relaxed_structures": [{"binding": "No atom of it is within bonding distance of the surface, and it has no ordinary hydrogen bond.", "energy_from_the_same_zero_eV": -0.62}], "structure": {"about": "In Å, from the slab's nearest atom, with z along the outward normal.", "cell_ang": [[10.788, 0.0, 0.0], [-5.394, 9.343, 0.0], [0.0, 0.0, 28.0]], "adsorbate": ["C 5.09 -0.71 3.13", "C 3.74 -0.02 3.01", "C 2.59 -1.01 2.88", "C 1.25 -0.31 2.73", "S -0.04 -1.55 2.38", "H 5.14 -1.32 4.03", "H 5.27 -1.36 2.27", "H 5.90 0.02 3.17", "H 3.74 0.64 2.13", "H 3.57 0.63 3.87", "H 2.77 -1.65 2.01", "H 2.57 -1.68 3.75", "H 1.28 0.40 1.90", "H 0.98 0.23 3.64", "H -1.08 -0.71 2.30"], "nearest_atoms_of_the_slab": ["H 0.00 0.00 0.00", "H 2.69 -0.08 0.01", "H 4.06 -2.41 0.02", "H 1.41 -2.44 0.01", "H 5.39 -0.07 0.02", "H 1.35 2.27 0.02", "H 4.05 2.27 0.02", "H -2.69 -0.08 0.03", "H -1.42 -2.45 0.01", "H 6.74 -2.40 0.02", "Ru 1.35 0.71 -1.01", "Ru 2.70 -1.63 -1.01", "Ru 4.04 0.71 -1.02", "Ru 5.39 -1.63 -1.02", "Ru 0.00 -1.63 -0.98", "Ru -1.35 0.71 -1.01", "H 2.70 -4.75 0.02", "H -1.35 2.26 0.02", "Ru -2.70 -1.63 -1.01"]}}, "as_the_other_functionals_relaxed_it": {"rev-vdW-DF2": {"lattice_longer_by_percent": 0.5, "distance_from_its_S_to_Ru_ang": 3.31}, "vdW-DF2": {"lattice_longer_by_percent": 3.6, "distance_from_its_S_to_Ru_ang": 3.84}}, "orbital_levels_from_the_vacuum_eV": {"about": "An empty level within 1.2 eV of the vacuum is left out.", "r²SCAN+rVV10": {"free_adsorbate": {"highest_filled": -5.72}}}, "runs_below": "They are those on the slab with its adsorbate, and any that ran out of memory. The references' had like inputs, and are left out with their warnings. The first steps were stopped after six on purpose, which the DFT code can call a failure.", "run_times": ["relaxations with a learned potential, and not DFT (95 atoms): 31 s on one shared H100.", "search for poses with the learned potential PET-MAD-S 1.6.0 and D3 (95 atoms): 1,288 s on 16 vCPUs (AMD EPYC).", "r²SCAN+rVV10 first steps from several poses in the DFT code, 3 runs (95 atoms): 555 to 1,129 s each on 8 vCPUs (AMD EPYC, Intel Xeon).", "r²SCAN+rVV10 relaxation, 3 runs (95 atoms): 100 to 456 s each on 8 vCPUs (AMD EPYC, Intel Xeon).", "r²SCAN+rVV10 single point, 3 runs (95 atoms): 329 to 916 s each on 8 vCPUs (AMD EPYC, Intel Xeon).", "rev-vdW-DF2 relaxation (95 atoms): 339 s on 8 vCPUs (AMD EPYC).", "rev-vdW-DF2 single point (95 atoms): 99 s on 8 vCPUs (AMD EPYC).", "vdW-DF2 relaxation (95 atoms): 660 s on 8 vCPUs (AMD EPYC).", "vdW-DF2 single point (95 atoms): 144 s on 8 vCPUs (AMD EPYC)."]}